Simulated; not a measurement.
{"formula": "BiCrO3", "space_group": "R-3c", "property": "Bader charges", "method": {"name": "r²SCAN+U (U = 1 eV on Cr), with Bader's analysis of the density", "program": "our DFT code", "known_error": "In our tests on over 100 crystals, our DFT code's and VASP's mean charges of an element differed by 0.01 e in the median, and by about 0.3 e at most, in perchlorates, where our DFT code's match a calculation with all the electrons."}, "notes": ["A Bader charge is not an oxidation state: in a salt it's usually smaller, and in an alloy it also counts how the atoms share the space.", "Our own script averages the atoms' charges, and gives any maximum of the density on a bond between two like atoms of a non-metal or metalloid to those atoms.", "The values leave out spin–orbit coupling.", "The remaining notes are on the crystal's structure and ground state.", "In our tests on oxides, the gap in r²SCAN with a U missed measured ones by 0.5 eV on average, and was about as often too wide as too narrow.", "With spin–orbit coupling a gap in r²SCAN+U is usually too narrow, so it needn't be nearer the real one than the gap without.", "r²SCAN+U can choose the wrong magnetic order, or give one to a crystal that really has none."], "caution": "The crystal's structure or ground state is in some doubt; see the notes after the results.", "structure": {"cell": {"a": 5.532, "c": 13.107}, "sites": [["Bi", "6a", 0, 0, 0.25], ["Cr", "6b", 0, 0, 0], ["O", "18e", 0.422, 0, 0.25]], "relaxed_in": "r²SCAN+U (U = 1 eV on Cr)", "starting_structure": "a calculated one from the Open Quantum Materials Database"}, "values": {"mean_charges_e": {"Bi": 1.96, "Cr": 1.87, "O": -1.28}, "mean_basin_volumes_Å3": {"Bi": 16.5, "Cr": 7.4, "O": 11.3}}, "ground_state": {"method": "r²SCAN+U", "program": "our DFT code", "energy_above_hull_meV_per_atom": 48, "magnetic_order": "antiferromagnetic"}, "notes_on_the_results": {"notes": ["The remaining notes are on the crystal's structure and ground state.", "Another structure of this formula, one from the Materials Project in space group Pnma, lies 28 meV per atom below the crystal.", "Another structure of this formula, a measured one (COD 4004038) in space group C2/c, lies 28 meV per atom below the crystal."]}, "run_times": {"this_property": ["Our DFT code, r²SCAN+U single point with Bader charges (10 atoms, 7×7×7 k-mesh, spin-polarised): 71 s on 4 vCPUs (Intel Xeon)."]}}